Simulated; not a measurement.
{"formula": "Bi2O3", "space_group": "Pccn", "property": "point defect", "of": {"defect": "Bi vacancy"}, "method": {"name": "HSE06 supercell at one k-point, with the atoms held where r²SCAN left them after a search in PBEsol, and corrected for its size", "program": "VASP 6.6.1, with our DFT code for the band gap and the permittivities, and pydefect 0.10.1 for the correction", "known_error": "This sort of defect wasn't checked systematically, but donors' levels deeper than 0.1 eV were 0.3 eV from measured ones on average, and anion vacancies' 0.5 eV."}, "notes": ["Charges from +3 to −3 were calculated, in a supercell of 80 atoms whose images lie 11.2 Å apart. There, at one mean-value k-point, away from Γ, VASP relaxed 60 defect structures with PBEsol, and then, with r²SCAN, the best at each charge that the defect held. A relaxation stops, often at its first step in the second functional, once it is predicted to gain under 4 meV more in the first or 8 meV in the second, and that gain is counted. One that runs out of steps may have up to 50 meV left. The size correction (after Kumagai and Oba) uses a static permittivity of 15 to 63 by axis.", "At a charge of −1 or above, the vacancy's holes can bond the anions around it in many ways. So further starting structures brought those anions together, or moved one towards the empty site. The most promising new structures, if any, were also relaxed in r²SCAN, and count where it finds them clearly lower. A still lower one isn't ruled out.", "Each charge's spin was chosen at a k-point that splits degenerate levels, and in PBEsol unless another came close there, so a higher one may be the true one. Only the nearest neighbours are listed, so longer bonds may be left out."], "caution": "Some of these results are doubtful; see the notes after them.", "structure": {"cell": {"a": 5.118, "b": 12.689, "c": 5.602}, "sites": [["Bi", "8e", 0.0418, 0.1261, 0.1823], ["O", "4c", 0.25, 0.25, 0.4902], ["O", "8e", 0.1256, 0.0575, 0.8343]], "relaxed_in": "r²SCAN", "starting_structure": "a measured one from the Crystallography Open Database"}, "values": {"host_band_gap_eV": 3.27, "stable_charges": null, "transition_levels": [{"charges": "+3/+2", "above_valence_band_eV": 0.54, "below_conduction_band_eV": 2.73}, {"charges": "+2/+1", "above_valence_band_eV": 0.7, "below_conduction_band_eV": 2.57}, {"charges": "+1/0", "above_valence_band_eV": 1.2, "below_conduction_band_eV": 2.07}, {"charges": "0/-3", "above_valence_band_eV": null, "below_conduction_band_eV": null}]}, "ground_state": {"method": "r²SCAN", "program": "our DFT code", "energy_above_hull_meV_per_atom": 0, "magnetic_order": "none"}, "notes_on_the_results": {"notes": ["VASP then ran HSE06 on eight of the defect's structures and on the perfect cell, with the atoms held. Those are the states that were stable in r²SCAN or might become so, and the hybrid hasn't tested any other charge. The valence-band top is the perfect cell's highest level, moved by r²SCAN's step from its k-point to the true top, and the gap of 3.3 eV is HSE06's by our DFT code. These values leave out spin–orbit coupling, which narrows the ground state's gap by 0.09 eV.", "The study in r²SCAN has these doubts. The closed shell at a charge of −1 came out unstable beside a stable open one, from whose structure it wasn't started. So a lower form or spin of it may have been missed, and its energy and levels aren't settled. That charge may be the lowest in mid-gap, so the energy there isn't settled. The hybrid ran only on its structures, so a level beside a charge of −1 isn't settled here either.", "A hybrid can put a charge's structures and spins in another order than r²SCAN does, and tends to favour bonds between anions. So any other one that r²SCAN had relaxed was to be repeated too, if by r²SCAN's differences of energy it would come within 0.2 eV of being stable in HSE06, or within 0.8 eV where it has more such bonds than r²SCAN's choice. That added four runs, at a charge of +3, +1 and −1. For the charge of −1, a state with one more such bond lies 0.09 eV below the first one that HSE06 ran, and takes its place. r²SCAN had put it 0.14 eV above its own choice.", "As the Fermi level rises through the gap, the defect's charge seems to go from +3 to +2, then +1, then 0, then −3. (+3/+2) lies 0.54 eV above the valence-band top and 2.73 eV below the conduction-band bottom. (+2/+1) lies 0.70 eV above the valence-band top and 2.57 eV below the conduction-band bottom. (+1/0) lies 1.20 eV above the valence-band top and 2.07 eV below the conduction-band bottom. (0/−3) isn't settled, and came out 1.40 eV above the valence-band top and 1.88 eV below the conduction-band bottom. It takes more than one electron at once (negative U), and there the charge −1 lies 0.37 eV higher and −2 lies 0.68 eV higher.", "Counting from the valence-band top, the study from r²SCAN's energies, in the same gap, has (+3/+2) at 0.32 eV; (+2/+1) at 0.70 eV; (+1/0) at 1.10 eV; (0/−3) at 1.26 eV. Not all of that study's levels are settled.", "At a charge of −3, its 4 nearest O (at first 2.09 to 2.48 Å away) move by up to 0.6 Å outwards and 0.1 Å inwards. At a charge of 0, with one unpaired electron and 94% of the atoms' spin on two O, one O atom nearby moves 2.2 Å, and then has 1 O at 1.33 Å. At a charge of +1, with two unpaired electrons and 96% of the atoms' spin on two O, one O atom nearby moves 1.6 Å towards the site, and then has 1 O at 1.22 Å, while one other O atom moves 1.0 Å away from the site. At a charge of +2, with one unpaired electron and 91% of the atoms' spin on three O, one O atom nearby moves 1.9 Å towards the site, and then has 2 O at 1.36 to 1.41 Å, while 2 other O atoms move 0.9 to 1.3 Å. At a charge of +3, one O atom nearby moves 1.9 Å, into the empty site, and then has 2 O at 1.38 to 1.48 Å, while 2 other O atoms move 1.3 to 1.4 Å, and 4 atoms have between them formed 3 O–O bonds of 1.38 to 1.53 Å.", "At a charge of +2, HSE06 leaves a force of 1.9 eV/Å, net of any in the perfect cell, on an atom, so that state might gain up to some tenths of an eV by relaxing.", "The charge +2 is stable by only 0.08 eV, which is within this method's error, so it may not be stable at all. In such a compound of Bi, HSE06's gap may be too wide as well as too narrow, and the levels' depths err with it.", "Another form of this crystal is 3 meV per atom lower, so this one may be unstable to a distortion that this supercell can't hold.", "The remaining notes are on the crystal's structure and ground state.", "Without spin–orbit coupling, a wide gap in r²SCAN of an oxide of Bi is typically within about 10% of the measured edge of absorption."]}, "run_times": {"this_property": ["Our DFT code, r²SCAN single point (20 atoms, 24 k-points): 14 s on 4 vCPUs (AMD EPYC).", "Our DFT code, HSE06 single point (20 atoms, 24 k-points): 51 s on 16 vCPUs (AMD EPYC).", "Our DFT code, r²SCAN single point with band energies (20 atoms, 64 k-points, bands at 4 k-points): 18 s on 4 vCPUs (AMD EPYC).", "Our DFT code, r²SCAN DFPT Γ-point phonons, permittivity and Born charges with their ground state (20 atoms, 48 k-points, further k-points of its own for the field's response): 1.7 min on 16 vCPUs (AMD EPYC).", "Our DFT code, r²SCAN DFPT Γ-point phonons with their ground state (20 atoms, 168 k-points): 2.4 min on 16 vCPUs (AMD EPYC).", "pydefect, finite-size charge corrections, 89 runs: 2 to 6 s each on 4 vCPUs, summing to 4.0 min.", "Its runs, timed or not, include those on the perfect crystal, and the semilocal search for the defect's structures."]}}